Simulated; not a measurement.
{"formula": "Al2O3", "space_group": "C2/m", "property": "point defect", "of": {"defect": "C on O's site", "site": ["O", "4i", 0.4952, 0, 0.7573]}, "method": {"name": "HSE06 supercell at one k-point, with the atoms relaxed from where r²SCAN left them after a search in PBEsol, and corrected for its size, with r²SCAN's changes of energy in a larger supercell of 190 atoms", "program": "VASP 6.6.1, with our DFT code for the band gap and the permittivities, and pydefect 0.10.1 for the correction", "known_error": "Only two deep acceptors' levels were checked, which were 0.06 and 0.13 eV deeper than measured; those tests had no larger supercell and no relaxation in the hybrid."}, "notes": ["The remaining notes are on the crystal's structure and ground state.", "A real form can lie above another if it is made at high pressure or temperature. DFT can also misrank two forms, as r²SCAN puts rutile above anatase, and hcp Co above bcc.", "The gap in r²SCAN is typically 20 to 30% too narrow, by our tests."], "caution": "Some of these results are doubtful; see the notes after them.", "values": {"host_band_gap_eV": 6.58, "stable_charges": [4, 3, 1, 0, -1, -2], "further_charges_may_be_stable": true, "transition_levels": [{"charges": "+4/+3", "above_valence_band_eV": 1.14, "below_conduction_band_eV": 5.45}, {"charges": "+3/+1", "above_valence_band_eV": 1.7, "below_conduction_band_eV": 4.88}, {"charges": "+1/0", "above_valence_band_eV": 2.15, "below_conduction_band_eV": 4.43}, {"charges": "0/-1", "above_valence_band_eV": 3.97, "below_conduction_band_eV": 2.61}, {"charges": "-1/-2", "above_valence_band_eV": 5.7, "below_conduction_band_eV": 0.88}], "capture_of_a_carrier": {"charge_before": -1, "captures": "hole", "zero_phonon_line_eV": 3.97, "relaxation_energy_eV": 1.45, "mean_phonon_energy_meV": 69, "huang_rhys_factor": 20.9, "classical_barrier_to_nonradiative_capture_eV": 1.09, "emission_peak_if_radiative_eV": 2.51, "emission_width_at_300_K_eV": 0.8}}, "structure": {"cell": {"a": 11.809, "b": 2.91, "c": 5.62, "beta": 104.05}, "sites": [["Al", "4i", 0.0904, 0, 0.2957], ["Al", "4i", 0.342, 0, 0.1828], ["O", "4i", 0.1606, 0, 0.6089], ["O", "4i", 0.1735, 0, 0.067], ["O", "4i", 0.4952, 0, 0.7573]], "relaxed_in": "r²SCAN", "starting_structure": "a measured one from the Crystallography Open Database"}, "ground_state": {"method": "r²SCAN", "program": "our DFT code", "energy_above_hull_meV_per_atom": 21, "magnetic_order": "none"}, "notes_on_the_results": {"notes": ["Charges from +4 to −2 were calculated, in a supercell of 100 atoms whose images lie 10.2 Å apart. There, at one mean-value k-point, away from Γ, VASP relaxed 137 defect structures with PBEsol, and then, with r²SCAN, the best at each charge that the defect held. A relaxation stops, often at its first step in the second functional, once it is predicted to gain under 4 meV more in the first or 8 meV in the second, and that gain is counted. One that runs out of steps may have up to 50 meV left. The size correction (after Kumagai and Oba) uses a static permittivity of 8.0 to 8.5 by axis. Each of three sites of O had its own search through the charges. The numbers here are for the site O3, on which the defect costs least in r²SCAN, to within 0.05 eV, at a charge of 0.", "VASP then relaxed the perfect cell and seven of the defect's structures in HSE06, on the same lattice. The perfect cell's atoms hardly moved. The valence-band top is the perfect cell's highest level, moved by r²SCAN's step from its k-point to the true top. The gap of 6.58 eV is HSE06's by our DFT code on r²SCAN's structure, plus the 0.02 eV by which relaxing widened it at the cell's k-point.", "With r²SCAN, VASP also relaxed the states that are stable or nearly so in a larger supercell, of 190 atoms whose images lie 12.9 Å apart, and corrected them likewise. That changed their energies by 0.00 eV at +4, −0.15 eV at +3, −0.08 eV at +2, −0.02 eV at +1, 0.00 eV at 0, −0.04 eV at −1 and −0.03 eV at −2. HSE06 wasn't run in that cell, and its energies at those charges are given the same changes. A still larger cell might move a level by up to as much again, either way.", "As the Fermi level rises through the gap, the defect's charge goes from +4 to +3, then +1, then 0, then −1, then −2. (+4/+3) lies 1.14 eV above the valence-band top and 5.45 eV below the conduction-band bottom. (+3/+1) lies 1.70 eV above the valence-band top and 4.88 eV below the conduction-band bottom. It takes more than one electron at once (negative U), and there the charge +2 lies 0.37 eV higher. (+1/0) lies 2.15 eV above the valence-band top and 4.43 eV below the conduction-band bottom. (0/−1) lies 3.97 eV above the valence-band top and 2.61 eV below the conduction-band bottom. (−1/−2) lies 5.70 eV above the valence-band top and 0.88 eV below the conduction-band bottom.", "Counting from the valence-band top, the study from r²SCAN's energies, in HSE06's gap of 6.56 eV on r²SCAN's structure, has (+4/+3) at 0.94 eV; (+3/+1) at 1.63 eV; (+1/0) at 2.26 eV; (0/−1) at 3.85 eV; (−1/−2) at 5.91 eV.", "At a charge of −2, it has 3 Al at 1.86 Å, where O had 3 Al at 1.75 to 1.87 Å, and lies 0.6 Å off the site. At a charge of −1, with one unpaired electron and 73% of the atoms' spin on one C, it has 3 Al at 1.83 to 1.88 Å, where O had 3 Al at 1.75 to 1.87 Å. At a charge of 0, it has 1 O at 1.72 Å and 3 Al at 1.90 to 1.96 Å, where O had 3 Al at 1.75 to 1.87 Å, and lies 0.5 Å off the site. At a charge of +1, with one unpaired electron and 64% of the atoms' spin on one C, it has 1 O at 1.52 Å, where O had 3 Al at 1.75 to 1.87 Å (of which 3 Al are now 1.95 to 2.20 Å away), and lies 0.7 Å off the site. At a charge of +3, with one unpaired electron and 75% of the atoms' spin on one C and one O, it has 1 O at 1.20 Å, where O had 3 Al at 1.75 to 1.87 Å (of which 3 Al are now 2.08 to 2.53 Å away), and lies 0.4 Å off the site, and one O atom has moved 1.4 Å towards the defect's site.", "The defect's own relaxation in HSE06 gained 0.04 eV at +4, 0.03 eV at +3, 0.01 eV at +2, 0.01 eV at +1, 0.00 eV at 0, 0.00 eV at −1 and 0.01 eV at −2.", "At a charge of −1 the defect can capture a hole from the valence-band top, which frees 3.97 eV. The atoms then move, by 3.0 amu^½ Å in mass-weighted distance, and give 1.45 eV to phonons, so the emission peaks at 2.51 eV. Of that relaxation, 0.44 eV is the correction for the cell's size, mostly for the ions' polarisation beyond it. The motion and its forces are only those within the cell. By the forces that set off that motion, the phonons' mean energy is 69 meV, and so the Huang–Rhys factor is 21. That makes the band 0.75 eV wide at half its height in the cold, and 0.80 eV at 300 K. The two states' parabolas cross 1.1 eV up, which is the classical barrier to capture without light. Any error in HSE06's gap passes into these energies. Stiff modes rule the phonons' mean energy, so the Huang–Rhys factor is a lower bound. In our one test, HSE06 put the emission of C in GaN 0.6 eV too low.", "The levels on the other sites are only for information, and are from r²SCAN's energies in the first supercell, counted from HSE06's valence-band top. On O1 it costs 0.68 eV more in mid-gap, and has (+4/+2) at 1.74 eV; (+2/+1) at 2.39 eV; (+1/0) at 2.74 eV; (0/−1) at 3.30 eV; (−1/−2) at 4.58 eV. On O2 it costs 0.63 eV more in mid-gap, and has (+4/+2) at 2.04 eV; (+2/0) at 2.14 eV; (0/−1) at 3.64 eV; (−1/−2) at 4.69 eV.", "No charge more positive than +4 was calculated, though it may reach one, so a level may be missing. Only the nearest neighbours are listed, so longer bonds may be left out. An element's sites are numbered in the order in which the structure lists them.", "HSE06 often makes so wide a gap too narrow, by a few tenths of an eV or, in the widest, by over 2 eV, so levels may lie further from one edge or both than is given, and one just inside the true gap may be missed.", "The remaining notes are on the crystal's structure and ground state.", "The crystal lies 21 meV per atom above another structure of this formula, a measured one (COD 2300448) in space group R-3c."]}, "run_times": {"this_property": ["Our DFT code, r²SCAN single point (10 atoms, 96 k-points): 4 s on 4 vCPUs (AMD EPYC 9R45).", "Our DFT code, HSE06 single point with band energies (10 atoms, 80 k-points, bands at 3 k-points): 26 s on 16 vCPUs (AMD EPYC).", "Our DFT code, r²SCAN single point with band energies (10 atoms, 200 k-points, bands at 4 k-points): 7 s on 4 vCPUs (AMD EPYC).", "Our DFT code, r²SCAN DFPT Γ-point phonons, permittivity and Born charges with their ground state (10 atoms, 96 k-points, further k-points of its own for the field's response): 26 s on 4 vCPUs (Intel Xeon 6975P-C).", "pydefect, finite-size charge corrections, 137 runs: 2 to 3 s each on 4 vCPUs, summing to 4.8 min.", "Its runs, timed or not, include those on the perfect crystal, and the semilocal search for the defect's structures."]}}